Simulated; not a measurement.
{"formula": "Ti3TaC4", "space_group": "Cmmm", "property": "Bader charges", "method": {"name": "r²SCAN, with Bader's analysis of the density", "program": "our DFT code", "known_error": "In our tests on over 100 crystals, our DFT code's and VASP's mean charges of an element differed by 0.01 e in the median, and by about 0.3 e at most, in perchlorates, where our DFT code's match a calculation with all the electrons."}, "notes": ["A Bader charge is not an oxidation state: in a salt it's usually smaller, and in an alloy it also counts how the atoms share the space.", "Our own script averages the atoms' charges, and gives any maximum of the density on a bond between two like atoms of a non-metal or metalloid to those atoms.", "Electrons between the atoms, as in an electride, count as an atom's unless the density has a maximum there.", "The values leave out spin–orbit coupling."], "values": {"mean_charges_e": {"Ti": 1.79, "Ta": 2.07, "C": -1.86}, "mean_basin_volumes_Å3": {"Ti": 7.8, "Ta": 10.4, "C": 12.3}}, "structure": {"cell": {"a": 6.172, "b": 8.722, "c": 3.09}, "sites": [["Ti", "2a", 0, 0, 0], ["Ti", "4f", 0.25, 0.25, 0.5], ["Ta", "2b", 0.5, 0, 0], ["C", "4h", 0.2478, 0, 0.5], ["C", "4i", 0, 0.249, 0]], "relaxed_in": "r²SCAN", "starting_structure": "a calculated one from the Alexandria database"}, "ground_state": {"method": "r²SCAN", "program": "our DFT code", "energy_above_hull_meV_per_atom": 3, "magnetic_order": "none"}, "run_times": {"this_property": ["Our DFT code, r²SCAN single point with Bader charges (8 atoms, 1,024 k-points): 25 s on 4 vCPUs (AMD EPYC)."]}}